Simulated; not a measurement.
{"formula": "NaDyNiWO6", "space_group": "P2_1", "property": "piezoelectric response", "method": {"name": "r²SCAN+U (U = 2.4 eV on Ni and 3 eV on W), from the Berry phases and stresses of strained cells, the Born charges and the vibrations at Γ, at 0 K, with those charges from Berry phases, and with the electronic permittivity in HSE06, in its magnetic order", "program": "our DFT code", "known_error": "In our tests of r²SCAN on three crystals like wurtzite, d₃₃ was 2 to 20% from the measured one, and a soft crystal's coefficients, or those whose electrons' and atoms' parts largely cancel, can be much further off; none of those tests used our PAW files with 4f in the core or was on a magnet."}, "notes": ["The coefficients are the independent ones of one domain, in Voigt's notation, with x along a and y in the plane of a and b. e is for a held strain, and d for a free crystal. Both change sign in the inverted crystal.", "The values leave out spin–orbit coupling.", "The remaining notes are on the crystal's structure and ground state.", "Dy is calculated as trivalent, with its 4f electrons held in the core, so their moment and levels are left out. Its PAW file is pslibrary's, regenerated with an added f projector that was set by agreement with VASP.", "In our tests on oxides of divalent Mn or Ni, the gap in r²SCAN with a U was mostly too narrow, by up to 1.8 eV.", "With spin–orbit coupling a gap in r²SCAN+U is usually too narrow, so it needn't be nearer the real one than the gap without.", "The ground state's values with spin–orbit coupling are our DFT code's without it, plus the changes that VASP finds in r²SCAN+U, since our DFT code can't add it with our PAW files that hold 4f electrons in the core.", "r²SCAN+U can choose the wrong magnetic order, or give one to a crystal that really has none."], "caution": "Some of these results are doubtful; see the notes after them.", "values": {"largest_longitudinal_e_C_per_m2": 0.67, "largest_longitudinal_d_pC_per_N": 3.1, "largest_shear_d_pC_per_N": 6.8, "size_of_hydrostatic_d_pC_per_N": 3.1, "largest_longitudinal_g_mV_m_per_N": 23.6, "largest_thickness_coupling_k2_percent": 1.3, "largest_shear_thickness_coupling_k2_percent": 2.8, "largest_clamped_film_e31f_C_per_m2": 0.43, "largest_harvesting_figure_GPa": 1.3, "e_C_per_m2": {"e14": 0.05, "e16": 0.21, "e21": 0.54, "e22": 0.46, "e23": 0.4, "e25": -0.15, "e34": 0.5, "e36": 0.0}, "d_pC_per_N": {"d14": 0.7, "d16": 2.6, "d21": 1.6, "d22": 0.8, "d23": 0.8, "d25": -2.4, "d34": 6.8, "d36": 0.1}, "elastic_constants_GPa": {"C11": 243, "C12": 115, "C13": 99.1, "C22": 249, "C23": 104, "C33": 243, "C44": 74.4, "C55": 70.6, "C66": 79.5, "C15": 4.7, "C25": -2.7, "C35": 11.7, "C46": -0.6}}, "structure": {"cell": {"a": 5.314, "b": 5.496, "c": 7.741, "beta": 90.12}, "sites": [["Na", "2a", 0.2459, 0, 0.0015], ["Dy", "2a", 0.2653, 0.1027, 0.5007], ["Ni", "2a", 0.25, 0.5434, 0.7502], ["W", "2a", 0.2395, 0.5385, 0.2342], ["O", "2a", 0.0544, 0.2189, 0.7792], ["O", "2a", 0.0746, 0.2384, 0.2166], ["O", "2a", 0.1454, 0.5049, 0.4953], ["O", "2a", 0.3293, 0.568, 0.0092], ["O", "2a", 0.4401, 0.8175, 0.3139], ["O", "2a", 0.466, 0.8428, 0.687]], "relaxed_in": "r²SCAN+U (U = 2.4 eV on Ni and 3 eV on W)", "starting_structure": "a calculated one from the Open Quantum Materials Database"}, "ground_state": {"method": "r²SCAN+U", "program": "our DFT code", "energy_above_hull_meV_per_atom": 2, "magnetic_order_without_4f_moments": "antiferromagnetic"}, "notes_on_the_results": {"notes": ["Perturbation theory here doesn't take r²SCAN with spin, so the electronic permittivity, on which k² and g rest in part, is HSE06's. The field's k-mesh was a little too coarse. So HSE06's response is corrected by half of the change that PBEsol+U shows from that mesh to a converged one, since HSE06's electronic permittivity changed by about that share in our tests. Uncorrected, the mean electronic permittivity is 4.27. In our tests HSE06's electronic permittivity was 5% below the measured one in MnO, and 7 to 25% below PBEsol+U's in four oxides.", "The longitudinal e is largest in size along (x, y, z) = (−0.15, 0.70, 0.70), at +0.67 C/m². Of that, +0.01 comes from the electrons with the atoms held, and +0.66 from the atoms' shifts.", "A plate's most nearly longitudinal thickness vibration has a coupling k² of up to 1.3%, with the plate's normal along (x, y, z) = (−0.15, 0.66, 0.74). Along it, the static permittivity with the cell held is 15.0, and the stiffness against stretching is 247 GPa. A shear thickness vibration's k² is up to 2.8%, with the normal along (x, y, z) = (0.08, 0.00, 1.00). Its motion is along (x, y, z) = (0.00, 1.00, 0.00), with an e of 0.51 C/m² in size and a stiffness at zero field of 74.3 GPa. The static permittivity along that normal is 13.2.", "In a film that its substrate holds in the plane, the transverse coefficient e₃₁,f, which is the charge on its faces for a stretch in the plane, is up to 0.43 C/m² in size, with the film's normal along b. With that normal, e₃₁,f is +0.43 C/m² for a stretch along (x, y, z) = (0.83, 0.00, −0.56), against +0.10 for one across that. Of the +0.43, −0.07 comes from the electrons with the atoms held, and +0.50 from the atoms' shifts, to which the vibration at 672 cm⁻¹ (96% O, by kinetic energy) gives +0.35. The harvesting figure e₃₁,f²/ε is up to 1.3 GPa, with the normal along (x, y, z) = (0.00, 0.53, 0.85), where e₃₁,f is 0.40 C/m² in size and the film's relative permittivity is 14.6.", "In size, the largest longitudinal d is 3.1 pC/N, along (x, y, z) = (−0.18, 0.61, 0.77). The largest voltage coefficient g of a plate with electrodes on its faces, which is d over the free crystal's permittivity, both along its normal, is 23.6 mV m/N, along (x, y, z) = (−0.15, 0.57, 0.81). The largest shear coefficient of any cut is 6.8 pC/N in size, with the field along (x, y, z) = (0.09, 0.00, 1.00), and the shear in a plane that contains the field. The hydrostatic coefficient, which is the polarisation that an equal pressure on all sides gives, is 3.1 pC/N in size. For a field along the polar axis, in whichever sense gives the larger result, the least of the three principal strain coefficients is −0.1 pC/N. That is no further from zero than its error of 0.8 pC/N, so its sign isn't settled.", "For comparison, the crystal was relaxed again and calculated wholly in PBEsol, with a U of 6.2 eV on Ni and 6.2 eV on W. Its volume there is 0.2% smaller. Its gap on the k-mesh is then 3.44 eV. That gives a largest longitudinal e of 0.66 C/m² and d of 3.3 pC/N. That relaxation, and any run in PBEsol with phonons or Berry phases, count in this record's times, but not in its values.", "The remaining notes are on the crystal's structure and ground state.", "The ground state's band edges weren't searched for again with spin–orbit coupling, so its gap with that may be too wide."]}, "run_times": {"this_property": ["Our DFT code, r²SCAN+U finite-difference Γ-point phonons with their ground state (40 atoms, 24 k-points, spin-polarised): 3.6 h on 16 vCPUs (AMD EPYC).", "Our DFT code, r²SCAN+U single point with Berry-phase polarisation, 70 runs (40 atoms, 45 k-points, spin-polarised): 29 s to 2.3 min each on 16 vCPUs, summing to 74 min.", "Our DFT code, HSE06 single point (40 atoms, 9 k-points, spin-polarised): 6.9 min on 16 vCPUs (Intel Xeon).", "Our DFT code, HSE06 DFPT permittivity and Born charges with their ground state (40 atoms, 9 k-points, spin-polarised): 42 min on 32 vCPUs (AMD EPYC).", "Our DFT code, PBEsol+U single point, 3 runs (40 atoms, spin-polarised): from 48 s (24 k-points) to 3.4 min (96 k-points) on 16 vCPUs, summing to 6.3 min.", "Our DFT code, PBEsol+U single point with band energies, 6 runs (40 atoms, 96 k-points, spin-polarised): from 2.6 min (bands at 15 k-points) to 5.5 min (bands at 74 k-points) on 16 vCPUs, summing to 21 min.", "Our DFT code, PBEsol+U DFPT permittivity and Born charges with their ground state, 2 runs (40 atoms, spin-polarised): 4.5 min (9 k-points) and 25 min (24 k-points, 96-point k-mesh for the field's response in a reduced basis) on 16 vCPUs.", "Our DFT code, PBEsol+U relaxation (40 atoms, 24 k-points, spin-polarised, 8 steps): 4.7 min on 16 vCPUs (AMD EPYC).", "Our DFT code, PBEsol+U DFPT Γ-point phonons, permittivity and Born charges with their ground state (40 atoms, 24 k-points, 96-point k-mesh for the field's response in a reduced basis, spin-polarised): 2.6 h on 16 vCPUs (AMD EPYC).", "Our DFT code, PBEsol+U single point with Berry-phase polarisation, 9 runs (40 atoms, 45 k-points, spin-polarised): 2.8 to 9.1 min each on 16 vCPUs, summing to 40 min.", "Together these used 170 vCPU-hours."]}}